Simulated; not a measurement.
{"formula": "La2ScAlO6", "space_group": "P2_1/c", "property": "point defect", "of": {"defect": "O vacancy", "site": ["O", "4e", 0.1869, 0.0118, 0.2605]}, "method": {"name": "r²SCAN supercell at one k-point, searched from several starting structures in PBEsol, corrected for its size, and set against HSE06's band edges", "program": "VASP 6.6.1, with our DFT code for the band edges and the permittivity, our DFT code for the search for higher spins, and pydefect 0.10.1 for the correction", "known_error": "Seven anion vacancies' levels were 0.6 eV from measured ones on average; formation energies were 0.5 eV off for Schottky and Frenkel pairs, nearly all in halides, and a like calculation of neutral oxygen vacancies was 0.8 eV off."}, "notes": ["The remaining notes are on the crystal's structure and ground state.", "The gap in r²SCAN is typically 20 to 30% too narrow, by our tests."], "caution": "Some of these results are doubtful; see the notes after them.", "structure": {"cell": {"a": 5.555, "b": 5.548, "c": 9.593, "beta": 125.12}, "sites": [["La", "4e", 0.257, 0.0227, 0.7509], ["Sc", "2a", 0, 0, 0], ["Al", "2d", 0.5, 0, 0.5], ["O", "4e", 0.1869, 0.0118, 0.2605], ["O", "4e", 0.2743, 0.7136, 0.0391], ["O", "4e", 0.3273, 0.2322, 0.0394]], "relaxed_in": "r²SCAN", "starting_structure": "a calculated one from the Alexandria database"}, "values": {"host_band_gap_eV": 5.91, "stable_charges": [2, 1, 0, -1, -2], "transition_levels": [{"charges": "+2/+1", "above_valence_band_eV": 3.25, "below_conduction_band_eV": 2.66}, {"charges": "+1/0", "above_valence_band_eV": 4.09, "below_conduction_band_eV": 1.82}, {"charges": "0/-1", "above_valence_band_eV": 5.45, "below_conduction_band_eV": 0.46}, {"charges": "-1/-2", "above_valence_band_eV": 5.67, "below_conduction_band_eV": 0.24}], "formation_energy_with_fermi_level_at_valence_band_top_eV": {"+2": -6.15, "+1": -2.9, "0": 1.19, "-1": 6.64, "-2": 12.31}, "formation_energy_with_fermi_level_in_mid_gap_eV": -0.24, "growth_for_these_energies": {"favours_the_defect": "most", "chemical_potentials_from_elements_at_0_K_eV": {"O": -5.63}, "in_equilibrium_with": ["the phases into which the crystal would decompose, in its place", "solid LaAlO₃ from the Materials Project", "solid LaAl₂ from the Materials Project", "solid La₂O₃ from the Materials Project"]}, "opposite_growth": {"chemical_potentials_from_elements_at_0_K_eV": {"O": -1.1}, "in_equilibrium_with": ["the phases into which the crystal would decompose, in its place", "O₂ gas at 1000 K and 1 bar"], "adds_to_formation_energy_eV": 4.53}, "unpaired_electrons": {"+2": 0, "+1": 1, "0": 0, "-1": 1, "-2": 2}, "capture_of_a_carrier": {"charge_before": 1, "captures": "hole", "zero_phonon_line_eV": 3.25, "relaxation_energy_eV": 0.9, "mean_phonon_energy_meV": 58, "huang_rhys_factor": 15.6, "classical_barrier_to_nonradiative_capture_eV": 1.53, "emission_peak_if_radiative_eV": 2.35, "emission_width_at_300_K_eV": 0.6}}, "ground_state": {"method": "r²SCAN", "program": "our DFT code", "energy_above_hull_meV_per_atom": 17, "magnetic_order": "none"}, "notes_on_the_results": {"notes": ["Charges from +2 to −2 were calculated, in a supercell of 80 atoms whose images lie 11.1 Å apart. There, at one mean-value k-point, away from Γ, VASP relaxed 14 defect structures with PBEsol, and then, with r²SCAN, the best at each charge that the defect held. A relaxation stops, often at its first step in the second functional, once it is predicted to gain under 4 meV more in the first or 8 meV in the second, and that gain is counted. One that runs out of steps may have up to 50 meV left. The size correction (after Kumagai and Oba) uses a static permittivity of 26 to 30 by axis. Of three sites it is on the one that is lowest at a charge of +2, by 0.00 and 0.00 eV in PBEsol. Its other charges were started only there, and on another site its levels may differ.", "Aligned by the mean electrostatic potential, HSE06's valence-band top lies 0.74 eV below r²SCAN's, and its conduction-band bottom 0.29 eV above r²SCAN's, whose gap is 4.88 eV with the supercell's settings. Unless it is said below, a deep level stays put while those edges move, so its depth changes by that edge's shift.", "At a charge of +2, its nearest Al (at first 1.93 Å away) moves about 0.2 Å outwards, and its nearest Sc (at first 2.08 Å away) moves about 0.15 Å outwards. At a charge of +1, with one unpaired electron and 58% of the atoms' spin on one Sc and two La, its nearest Al (at first 1.93 Å away) moves about 0.15 Å outwards, and its nearest Sc (at first 2.08 Å away) moves about 0.1 Å outwards. At a charge of 0, its nearest Al (at first 1.93 Å away) moves by under 0.05 Å on average, and its nearest Sc (at first 2.08 Å away) moves by under 0.05 Å on average. At a charge of −1, with one unpaired electron and 41% of the atoms' spin on one Sc, its nearest Al (at first 1.93 Å away) moves by under 0.05 Å on average, and its nearest Sc (at first 2.08 Å away) moves about 0.15 Å inwards. At a charge of −2, with two unpaired electrons and 57% of the atoms' spin on one Sc and one La, its nearest Al (at first 1.93 Å away) moves by under 0.05 Å on average, and its nearest Sc (at first 2.08 Å away) moves about 0.25 Å inwards.", "These energies put the crystal 17 meV per atom above its competing phases of other formulas, which is within the functional's error, so it is taken as level with them, which narrows the chemical potentials' range or fixes them.", "Where a closed shell's last filled and first empty orbitals lay close in energy and were at least partly localised, our DFT code relaxed it in r²SCAN both without spin and as a triplet. For the charge of −2, where they lay 0.27 eV apart, the triplet was then relaxed in VASP too, and there it lies 0.20 eV lower than the closed shell, and so takes its place. No state with opposed spins and no net moment was sought.", "At a charge of +1 the defect can capture a hole from the valence-band top, which frees 3.25 eV. The atoms then move, by 2.4 amu^½ Å in mass-weighted distance, and give 0.90 eV to phonons, so the emission peaks at 2.35 eV. Of that relaxation, 0.34 eV is the correction for the cell's size, mostly for the ions' polarisation beyond it. The motion and its forces are only those within the cell. By the forces that set off that motion, the phonons' mean energy is 58 meV, and so the Huang–Rhys factor is 16. That makes the band 0.54 eV wide at half its height in the cold, and 0.60 eV at 300 K. The two states' parabolas cross 1.5 eV up, which is the classical barrier to capture without light. Any error in HSE06's gap passes into these energies. Stiff modes rule the phonons' mean energy, so the Huang–Rhys factor is a lower bound. The hole is taken from its band's edge, though by this method it first traps itself in this crystal, by at least 0.32 eV, which would lower the zero-phonon line by as much. In our tests in GaN, this method's emission peaks were 0.15 to 0.9 eV too low.", "Much of the conduction-band bottom lies on La, whose 4f levels r²SCAN misplaces, so the defect's levels are less sure than usual. That near the conduction-band bottom, and at so high a charge, (−1/−2) may not lie in the gap at all, given the error of the correction for the cell's size.", "O₂ is taken as no richer than at 1000 K and 1 bar, and all else is at 0 K. With the Fermi level less than 3.08 eV above the valence-band top its energy is below zero, so it would form until it had pushed the Fermi level back.", "The level (−1/−2) lies inside r²SCAN's own conduction band, and would leave the gap if it moved with that edge to HSE06's. By this method, the last electron at a charge of −1 and −2 is bound hardly more deeply, if at all, than one that traps itself in the perfect crystal, which gains 0.56 eV with its self-interaction avoided. So it may belong or pass to the host, and those charges may not be stable. The charge −1 is stable by only 0.11 eV, which is within this method's error, so it may not be stable at all. Each charge's spin was chosen at a k-point that splits degenerate levels, and in PBEsol unless another came close there or a triplet was run as above, so a higher one may be the true one. HSE06 often makes so wide a gap too narrow, by a few tenths of an eV or, in the widest, by over 2 eV, so levels may lie further from one edge or both than is given, and one just inside the true gap may be missed. The edges' error also passes into the formation energies of charged states, and of those with a shallow or localised carrier."]}, "run_times": {"this_property": ["Our DFT code, r²SCAN single point (20 atoms, 36 k-points): 9 s on 4 vCPUs (Intel Xeon).", "Our DFT code, HSE06 single point with band energies (20 atoms, 24 k-points, bands at 4 k-points): 1.7 min on 16 vCPUs (AMD EPYC).", "Our DFT code, r²SCAN single point with band energies (20 atoms, 72 k-points, bands at 4 k-points): 17 s on 4 vCPUs (Intel Xeon).", "Our DFT code, r²SCAN DFPT Γ-point phonons, permittivity and Born charges with their ground state (20 atoms, 36 k-points, further k-points of its own for the field's response): 44 s on 16 vCPUs (AMD EPYC).", "pydefect, finite-size charge corrections, 19 runs: 2 to 4 s each on 4 vCPUs, summing to 48 s.", "Our DFT code, r²SCAN relaxation of a supercell's atoms, to compare its spins, 2 runs (79 atoms, 1 k-point): 90 s (3 steps) and 8.2 min (spin-polarised, 4 steps) on 4 vCPUs (Intel Xeon).", "Its runs, timed or not, include those on the perfect crystal, and any on an element, but not those behind its hull of competing phases."]}}